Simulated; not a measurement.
{"formula": "La6Mg5Al", "space_group": "Cmmm", "property": "plasma frequency and Fermi velocity", "method": {"name": "r²SCAN", "program": "The DFT code and BoltzTraP2 26.3.1", "known_error": "In our tests on 28 metals, its plasma frequencies missed the measured ones by 13% in the median and were mostly too high, most of all in the magnets Fe and FeSn, at 1.7 and 2.6 times the measured."}, "notes": ["BoltzTraP2 interpolated the bands from 1734 irreducible k-points. The sums over the Fermi surface are at 300 K, without spin–orbit coupling. The plasma frequency is Drude's, unscreened. All electrons are taken to have one mean free path λ, which isn't calculated. Correlations that make electrons heavier are left out."], "structure": {"cell": {"a": 5.558, "b": 16.688, "c": 7.956}, "sites": [["La", "4k", 0, 0, 0.2633], ["La", "8n", 0, 0.3379, 0.2584], ["Mg", "2b", 0.5, 0, 0], ["Mg", "4i", 0, 0.168, 0], ["Mg", "4j", 0, 0.1713, 0.5], ["Al", "2c", 0.5, 0, 0.5]], "relaxed_in": "r²SCAN", "starting_structure": "a calculated one from the Alexandria database"}, "values": {"plasma_frequency_eV": 2.37, "rms_fermi_velocity_1e5_m_per_s": 2.54, "resistivity_times_mean_free_path_1e-16_ohm_m2": 24.7, "lowest_plasma_frequency_eV": 1.99, "highest_plasma_frequency_eV": 2.82, "resistivity_times_mean_free_path_along_best_axis_1e-16_ohm_m2": 20.3, "resistivity_times_mean_free_path_along_worst_axis_1e-16_ohm_m2": 30.7}, "ground_state": {"method": "r²SCAN", "program": "dft", "energy_above_hull_meV_per_atom": 10, "magnetic_order": "none"}, "notes_on_the_results": {"notes": ["The plasma frequency is 2.82 eV along c, 2.23 along a and 1.99 along b, with a root mean square of 2.37. On their own k-mesh, these sums have 1.03 states per eV and atom at the Fermi level.", "The resistivity times λ is 20.3 × 10⁻¹⁶ Ω m² along c, 25.3 along a and 30.7 along b, with a harmonic mean of 24.7."]}, "run_times": {"this_property": ["r²SCAN single point with band energies, 9 runs (12 atoms, 144 k-points): from 12 s (bands at 45 k-points) to 1.7 min (bands at 1,734 k-points) on 16 vCPUs (AMD EPYC), summing to 5.7 min.", "BoltzTraP2, band interpolation and Boltzmann transport, 5 runs (12 atoms, 10 bands): from 2 s (45 irreducible k-points) to 17 s (1,734 irreducible k-points) on 4 vCPUs (AMD EPYC), summing to 28 s.", "Together these used 93 vCPU-minutes."]}}